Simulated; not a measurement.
{"material": "P-3m1 PtSe₂(0001) on P6₃/mmc Ru(0001)", "family": "joints between two conductors", "design": {"substrate": "Ru", "film": "PtSe2", "fit": 1}, "method": "One abrupt interface between two stoichiometric slabs in vacuum, at 0 K, with the film strained to the substrate. Indices are on the axes of each space group's standard setting. Each crystal was relaxed beforehand in r²SCAN+rVV10 in VASP. The learned potential PET-MAD ranked its faces and endings, and with D3 chose the arrangement, and but for magnetic metals and some other magnets set the film's thinning and inner displacements and each slab's far face, which DFT holds as they are. r²SCAN+rVV10 in our DFT code (PAW, 480 eV, dipole correction) relaxed up to 6 Å on each side of the interface, and the same atoms of each slab alone, for up to three pairs of endings. The values are those of the pair with the highest work of separation less the cost of its two cuts, which is the potential's less what the bare slabs gain in DFT.", "check_against_measurements": {"summary": "The works were compared with published values for 30 pairs. The 6 pairs of solid elements, whose values rest on estimated surface energies, were 0.27 J/m² off (root mean square), but the 24 of a metal on a carbide, nitride or boride, mostly measured as liquid drops and then raised by 28% (the median by which the solid metals' calculated surface energies exceed their liquids' measured surface tensions), were 1.3 J/m² too high on average, and their differences hardly beat predicting none (1.15 against 1.26 J/m²). The work functions of 41 faces, nearly all of elements, were 0.31 eV off, and 0.11 eV too low on average. Works between other compounds, and the distance, are unchecked. About a fifth of the library was added after this comparison: most of its magnets, ordered alloys and semimetals, every crystal of over 24 atoms, and those with Pr, Nd or a noble gas.", "properties": {"work of separation": {"bar": "missed, with an error in a change of 1.18 J/m², against a bar of 0.45 and 1.44 for predicting no change", "least_change_taken_as_resolved": "1.45 J/m²"}, "contact potential": {"bar": "missed, with an error in a change of 0.41 eV, against a bar of 0.30 and 0.82 for predicting no change", "least_change_taken_as_resolved": "0.45 eV"}}}, "warnings": ["Nothing tests how far the two crystals would react in time, or whether this interface could be grown. Other faces, endings or oxygen contents can give very different values."], "caution": "Some of these results are doubtful; see the notes after them.", "substrate": {"formula": "Ru", "space_group": "P6_3/mmc", "lattice_lengths_A": [2.699, 2.699, 4.267], "face": "(0001)", "cells_in_the_ending": 1, "outer_planes_before_relaxing": "Ru, Ru at 2.1 Å", "bare_work_function_eV": 5.14}, "film": {"formula": "PtSe2", "space_group": "P-3m1", "lattice_lengths_A": [3.73, 3.73, 5.346], "face": "(0001)", "cells_in_the_ending": 1, "outer_planes_before_relaxing": "Se, Pt at 1.3 Å, Se at 2.6 Å", "on_the_relaxed_bare_face": "each element's outermost atom lies at a depth of 0.0 Å for Se and 1.3 Å for Pt", "note": "The lattice lengths are the unstrained crystal's, and the bare levels the strained film's.", "bare_work_function_eV": 4.94}, "fit": "7 cells of PtSe₂(0001) on 13 of Ru(0001), with [1-540] along [7-5-20], in 82.0 Å² and 141 atoms; the film is strained by −1.4% and −1.4% in the plane and +2.3% along its normal", "values": {"work_of_separation_J_per_m2": 1.88, "shortest_distance_across_A": 2.44, "contact_potential_eV": -0.2}, "standard_errors": {"contact_potential_eV": 0.23}, "definitions": {"work_of_separation_J_per_m2": "The energy to part the interface into two relaxed slabs, with the film still strained.", "shortest_distance_across_A": "The shortest distance between an atom of the substrate and one of the film.", "contact_potential_eV": "The film's work function less the substrate's, on the bare faces that join.", "standard_errors": "Rough allowances for tied endings, a field in a slab, charge in r²SCAN's bands or a semimetal's gap on the k-mesh. They aren't statistical, and leave out the method's own error."}, "search": ["the learned potential PET-MAD, with D3's dispersion, relaxed 32 placings, and has a work of separation of 2.05 J/m² for this one", "Ru ends, before relaxing and in one cell of its face, in Ru, Ru at 2.1 Å", "PtSe₂ ends, before relaxing and in one cell of its face, in Se, Pt at 1.3 Å, Se at 2.6 Å"], "other_endings": [], "bonding": "shortest distance across 2.44 Å (Se–Ru, the film's atom first); contacts within 1.17 times their covalent radii and 0.7 Å of both atoms' shortest: Se–Ru 18.3 per nm² at 2.44–3.07 Å", "structure": {"cell_A": [[-2.699, 9.35, 0.0], [-6.748, -7.013, 0.0], [0.0, 0.0, 40.32]], "symbols": "Ru Ru Ru Ru Ru Ru Ru Ru Ru Ru Ru Ru Ru Ru Ru Ru Ru Ru Ru Ru Ru Ru Ru Ru Ru Ru Ru Ru Ru Ru Ru Ru Ru Ru Ru Ru Ru Ru Ru Ru Ru Ru Ru Ru Ru Ru Ru Ru Ru Ru Ru Ru Ru Ru Ru Ru Ru Ru Ru Ru Ru Ru Ru Ru Ru Ru Ru Ru Ru Ru Ru Ru Ru Ru Ru Ru Ru Ru Se Pt Se Se Pt Se Se Pt Se Se Pt Se Se Pt Se Se Pt Se Se Pt Se Se Pt Se Se Pt Se Se Pt Se Se Pt Se Se Pt Se Se Pt Se Se Pt Se Se Pt Se Se Pt Se Se Pt Se Se Pt Se Se Pt Se Se Pt Se Se Pt Se", "substrate_atoms": 78, "positions_from_the_learned_potential_A": [[-5.4, -3.12, 7.06], [-4.05, -3.9, 9.11], [-5.4, -3.12, 11.26], [-4.05, -3.9, 13.38], [-5.41, -3.11, 15.52], [-4.05, -3.89, 17.58], [-6.75, -0.78, 7.06], [-5.4, -1.56, 9.11], [-6.75, -0.78, 11.26], [-5.4, -1.56, 13.37], [-6.75, -0.79, 15.52], [-5.38, -1.54, 17.59], [-8.1, 1.56, 7.06], [-6.75, 0.78, 9.11], [-8.1, 1.56, 11.26], [-6.75, 0.78, 13.38], [-8.09, 1.56, 15.53], [-6.75, 0.77, 17.58], [-4.05, -0.78, 7.06], [-2.7, -1.56, 9.11], [-4.05, -0.78, 11.26], [-2.7, -1.56, 13.38], [-4.06, -0.78, 15.52], [-2.7, -1.55, 17.56], [-5.4, 1.56, 7.06], [-4.05, 0.78, 9.11], [-5.4, 1.56, 11.26], [-4.05, 0.78, 13.38], [-5.39, 1.55, 15.55], [-4.03, 0.79, 17.6], [-6.75, 3.89, 7.06], [-5.4, 3.12, 9.11], [-6.75, 3.89, 11.26], [-5.4, 3.12, 13.38], [-6.76, 3.89, 15.55], [-5.4, 3.11, 17.59], [-2.7, 1.56, 7.06], [-1.35, 0.78, 9.11], [-2.7, 1.56, 11.26], [-1.35, 0.78, 13.38], [-2.71, 1.56, 15.53], [-1.34, 0.77, 17.56], [-4.05, 3.89, 7.06], [-2.7, 3.12, 9.11], [-4.05, 3.89, 11.26], [-2.7, 3.12, 13.38], [-4.04, 3.9, 15.55], [-2.69, 3.11, 17.58], [-5.4, 6.23, 7.06], [-4.05, 5.45, 9.11], [-5.4, 6.23, 11.26], [-4.05, 5.45, 13.38], [-5.4, 6.22, 15.53], [-4.07, 5.45, 17.6], [-6.75, -5.46, 7.06], [-8.1, 3.12, 9.11], [-6.75, -5.46, 11.26], [-8.1, 3.12, 13.38], [-6.74, -5.45, 15.52], [-8.09, 3.1, 17.6], [-1.35, 3.89, 7.06], [-6.75, -3.9, 9.11], [-1.35, 3.89, 11.26], [-6.75, -3.9, 13.37], [-1.34, 3.9, 15.52], [-6.73, -3.92, 17.6], [-2.7, 6.23, 7.06], [-8.1, -1.56, 9.11], [-2.7, 6.23, 11.26], [-8.1, -1.56, 13.37], [-2.69, 6.22, 15.52], [-8.12, -1.56, 17.6], [-1.35, -0.78, 7.06], [-2.7, 7.79, 9.11], [-1.35, -0.78, 11.26], [-2.7, 7.79, 13.38], [-1.35, -0.78, 15.52], [-2.71, 7.79, 17.56], [-3.64, 4.34, 33.26], [-3.83, 6.46, 31.92], [-1.91, 5.57, 30.61], [-3.65, 4.35, 27.87], [-3.84, 6.46, 26.53], [-1.91, 5.57, 25.2], [-3.7, 4.31, 22.55], [-3.85, 6.47, 21.18], [-1.87, 5.54, 19.96], [-5.18, 1.01, 33.26], [-5.38, 3.12, 31.92], [-3.45, 2.23, 30.61], [-5.19, 1.01, 27.87], [-5.38, 3.12, 26.53], [-3.45, 2.23, 25.2], [-5.2, 1.05, 22.55], [-5.39, 3.12, 21.13], [-3.48, 2.21, 19.77], [-1.52, 1.34, 33.26], [-1.71, 3.45, 31.92], [-6.54, -4.45, 30.61], [-1.53, 1.34, 27.87], [-1.72, 3.45, 26.53], [-6.54, -4.45, 25.2], [-1.54, 1.28, 22.53], [-1.73, 3.43, 21.29], [-6.55, -4.39, 19.96], [-6.73, -2.33, 33.26], [-6.92, -0.22, 31.92], [-4.99, -1.11, 30.61], [-6.73, -2.33, 27.87], [-6.93, -0.22, 26.53], [-5.0, -1.11, 25.2], [-6.74, -2.34, 22.66], [-6.95, -0.21, 21.29], [-5.05, -1.14, 19.95], [-3.06, -2.0, 33.26], [-3.26, 0.11, 31.92], [-1.33, -0.78, 30.61], [-3.07, -2.0, 27.87], [-3.26, 0.12, 26.53], [-1.33, -0.78, 25.2], [-3.03, -1.98, 22.53], [-3.26, 0.1, 21.18], [-1.34, -0.78, 19.61], [-8.85, 0.67, 33.26], [-6.34, -6.56, 31.92], [-7.11, 1.9, 30.61], [-8.85, 0.67, 27.87], [-6.35, -6.56, 26.53], [-7.12, 1.9, 25.2], [-8.9, 0.7, 22.53], [-6.36, -6.58, 21.18], [-7.13, 1.92, 19.76], [-7.3, 4.01, 33.26], [-4.8, -3.22, 31.92], [-5.57, 5.24, 30.61], [-7.31, 4.01, 27.87], [-4.8, -3.22, 26.53], [-5.58, 5.24, 25.2], [-7.27, 3.99, 22.55], [-4.79, -3.22, 21.29], [-5.55, 5.22, 19.76]], "relaxed_positions_A": [[-5.4, -3.12, 7.06], [-4.05, -3.9, 9.11], [-5.4, -3.12, 11.26], [-4.05, -3.89, 13.41], [-5.4, -3.11, 15.53], [-4.04, -3.88, 17.58], [-6.75, -0.78, 7.06], [-5.4, -1.56, 9.11], [-6.75, -0.78, 11.26], [-5.4, -1.55, 13.41], [-6.75, -0.79, 15.53], [-5.39, -1.55, 17.61], [-8.1, 1.56, 7.06], [-6.75, 0.78, 9.11], [-8.1, 1.56, 11.26], [-6.75, 0.79, 13.41], [-8.1, 1.56, 15.53], [-6.76, 0.78, 17.57], [-4.05, -0.78, 7.06], [-2.7, -1.56, 9.11], [-4.05, -0.78, 11.26], [-2.7, -1.55, 13.41], [-4.06, -0.78, 15.53], [-2.69, -1.54, 17.57], [-5.4, 1.56, 7.06], [-4.05, 0.78, 9.11], [-5.4, 1.56, 11.26], [-4.05, 0.79, 13.41], [-5.4, 1.55, 15.54], [-4.05, 0.8, 17.58], [-6.75, 3.89, 7.06], [-5.4, 3.12, 9.11], [-6.75, 3.89, 11.26], [-5.4, 3.13, 13.41], [-6.76, 3.9, 15.54], [-5.4, 3.12, 17.57], [-2.7, 1.56, 7.06], [-1.35, 0.78, 9.11], [-2.7, 1.56, 11.26], [-1.35, 0.79, 13.41], [-2.7, 1.56, 15.53], [-1.34, 0.77, 17.57], [-4.05, 3.89, 7.06], [-2.7, 3.12, 9.11], [-4.05, 3.89, 11.26], [-2.7, 3.13, 13.41], [-4.05, 3.9, 15.54], [-2.69, 3.1, 17.58], [-5.4, 6.23, 7.06], [-4.05, 5.45, 9.11], [-5.4, 6.23, 11.26], [-4.05, 5.47, 13.41], [-5.4, 6.23, 15.54], [-4.07, 5.45, 17.59], [-6.75, -5.46, 7.06], [-8.1, 3.12, 9.11], [-6.75, -5.46, 11.26], [-8.1, 3.13, 13.41], [-6.74, -5.45, 15.53], [-8.08, 3.1, 17.59], [-1.35, 3.89, 7.06], [-6.75, -3.9, 9.11], [-1.35, 3.89, 11.26], [-6.75, -3.89, 13.41], [-1.34, 3.9, 15.53], [-6.74, -3.9, 17.61], [-2.7, 6.23, 7.06], [-8.1, -1.56, 9.11], [-2.7, 6.23, 11.26], [-8.1, -1.55, 13.41], [-2.7, 6.22, 15.53], [-8.1, -1.56, 17.61], [-1.35, -0.78, 7.06], [-2.7, 7.79, 9.11], [-1.35, -0.78, 11.26], [-2.7, 7.8, 13.41], [-1.35, -0.78, 15.53], [-2.72, 7.8, 17.58], [-3.65, 4.36, 33.29], [-3.84, 6.47, 31.96], [-1.91, 5.58, 30.64], [-3.65, 4.36, 27.9], [-3.85, 6.47, 26.57], [-1.92, 5.58, 25.23], [-3.71, 4.31, 22.58], [-3.85, 6.48, 21.25], [-1.88, 5.54, 20.0], [-5.19, 1.02, 33.29], [-5.38, 3.13, 31.96], [-3.46, 2.24, 30.64], [-5.2, 1.02, 27.9], [-5.39, 3.13, 26.57], [-3.46, 2.24, 25.23], [-5.2, 1.06, 22.58], [-5.39, 3.12, 21.17], [-3.48, 2.2, 19.79], [-1.53, 1.35, 33.29], [-1.72, 3.47, 31.96], [-6.54, -4.43, 30.64], [-1.53, 1.35, 27.9], [-1.73, 3.47, 26.57], [-6.55, -4.43, 25.23], [-1.54, 1.28, 22.58], [-1.73, 3.43, 21.34], [-6.55, -4.4, 20.0], [-6.73, -2.32, 33.29], [-6.92, -0.21, 31.96], [-5.0, -1.1, 30.64], [-6.74, -2.32, 27.9], [-6.93, -0.2, 26.57], [-5.0, -1.09, 25.23], [-6.75, -2.34, 22.67], [-6.95, -0.22, 21.34], [-5.05, -1.14, 20.0], [-3.07, -1.99, 33.29], [-3.26, 0.13, 31.96], [-1.34, -0.76, 30.64], [-3.08, -1.98, 27.9], [-3.27, 0.13, 26.57], [-1.34, -0.76, 25.23], [-3.03, -1.98, 22.58], [-3.26, 0.1, 21.25], [-1.34, -0.77, 19.68], [-8.85, 0.69, 33.29], [-6.35, -6.55, 31.96], [-7.12, 1.91, 30.64], [-8.86, 0.69, 27.9], [-6.35, -6.55, 26.57], [-7.12, 1.91, 25.23], [-8.91, 0.7, 22.58], [-6.37, -6.58, 21.25], [-7.14, 1.91, 19.8], [-7.31, 4.03, 33.29], [-4.8, -3.21, 31.96], [-5.58, 5.25, 30.64], [-7.32, 4.03, 27.9], [-4.81, -3.21, 26.57], [-5.58, 5.25, 25.23], [-7.26, 3.98, 22.58], [-4.8, -3.22, 21.34], [-5.55, 5.23, 19.8]], "largest_force_eV_per_A": 0.017}, "notes_on_the_results": {"warnings": ["PtSe₂ has few states at its Fermi level, which its faces, strain or doping can therefore move, and it's calculated without spin–orbit coupling. On this k-mesh its slab shows a gap of 0.45 eV, within which that level is unsure, and the standard errors allow half of it.", "The calculated cell of PtSe₂ differs in shape from its measured one by over 5%, so the fit and the strains may not be the real crystal's."]}, "run_times": ["structure search with the learned potential PET-MAD and D3 (141 atoms): 156 s on 16 vCPUs (AMD EPYC).", "r²SCAN+rVV10 relaxation of a slab in our DFT code, 3 runs (63 to 141 atoms): 39 to 586 s each on 16 vCPUs (AMD EPYC).", "r²SCAN+rVV10 single point of a slab in our DFT code (141 atoms): 312 s on 60 vCPUs (Intel Xeon).", "r²SCAN+rVV10 single point of a slab in our DFT code, 2 runs (63 to 78 atoms): 74 to 340 s each on 16 vCPUs (AMD EPYC, Intel Xeon)."]}